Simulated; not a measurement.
{"material": "amorphous SiO₂/largely crystalline HfO₂ with an oxide layer of 50% Al and 50% Ge", "family": "dipole layers between amorphous silica and largely crystalline hafnia", "design": {"dopant": "Ge", "codopant": "Al", "share": 50}, "added_cations_1e14_per_cm2": {"Al": 3.63, "Ge": 3.63}, "method": "Learned potentials made this structure. NEP89 quenched the two films, and PET-MAD relaxed them, and then, with every mass set to 25 u, melted the middle of the stack at 5000 K, held it at 3200 K for 4.5 ps, cooled it to 1400 K in 9 ps and then to 100 K, and relaxed it. r²SCAN at 500 eV (PAW, Γ point, dipole correction) then relaxed it for up to 12 steps, towards 0.12 eV/Å. Atoms tagged 0 stayed where the potentials put them, and those tagged 2 moved as one body. The undoped stacks' and crystalline oxides' values were calculated beforehand in the DFT code, with the same PAW files. A threshold shift is the vacuum step of a blank, which is the same stack with a layer of HfO₂, less this stack's.", "check_against_measurements": "This method missed its check: for six elements, differences between mean shifts were 0.32 V off, where 0.25 was allowed and predicting no change gives 0.44. That supports a large change's direction, and not its size. The other quantities are unchecked. Measured with Al alone, in other stacks: +40 mV for each 10¹⁴/cm² (Suarez-Segovia et al., IEEE Electron Device Letters), and +0.12 V for 0.56 nm of its oxide (Zheng et al., IEEE Transactions on Electron Devices, 2022). No measured shift was compared for Ge.", "limits": "There is no silicon channel, gate metal or fixed charge, and the layer was put at the interface by hand. The potentials have no explicit long-range electrostatics. PET-MAD's energies favour large dipoles more than r²SCAN's do, so it probably exaggerates differences between layers. The slab's free faces can set its gap. The melt's height is fixed by an assumed volume for each oxide, which the added thickness mostly repeats.", "note": "This is one small glass. Its step scatters from glass to glass by 0.6 to 1.2 V, depending on the layer, so only the mean of many is a prediction. A state's shares are as the DFT code divides it among the atoms, and another division would give other shares.", "zero_of_the_shifts": "The blank only adds HfO₂ to HfO₂, which should shift nothing, yet its vacuum step lies 0.26 ± 0.05 V from that of the stack with no layer, for an unknown cause. So the zero of these shifts is unsure by about that much, and those from the blank were mostly more negative than the measured ones.", "threshold_shift_of_all_cells_V": {"mean": 0.237, "standard_error": 0.084, "cells": 124, "mean_from_the_stack_with_no_layer": 0.502}, "r2SCAN": {"vacuum_step_hafnia_less_silica_eV": -2.618, "slab_gap_eV": 3.836, "highest_filled_state_shares": {"O": 0.96, "Si": 0.0, "Hf": 0.01, "Al": 0.02, "Ge": 0.01}, "lowest_empty_state_shares": {"O": 0.4, "Si": 0.0, "Hf": 0.6, "Al": 0.0, "Ge": 0.0}, "threshold_shift_V": 1.87, "largest_force_left_eV_per_angstrom": 0.044, "dopants": {"Al": {"effective_coordination_number": 4.31, "oxygen_bond_angstrom": 1.804, "share_of_its_oxygens_on_Si": 0.24, "share_of_its_oxygens_on_Hf": 0.65}, "Ge": {"effective_coordination_number": 3.93, "oxygen_bond_angstrom": 1.757, "share_of_its_oxygens_on_Si": 0.33, "share_of_its_oxygens_on_Hf": 0.4}}, "Si_O_Si_bridges": 41, "oxygens_on_one_Si": 14, "O_O_bonds": 0}, "structure_from_the_learned_potentials": {"cell_angstrom": [10.5, 10.5, 29.0], "elements": "O Si Si O Si Si O O O O O O O O Si Si O Si O O Si O Si O O O O O O O O O Si Si Si Si O Si O O O O O O O O O Si Si Si O O Si O Si Si Si O O Si O Si O O O O O O O O Si O O O O Hf O Hf Hf O O Hf O O Hf O O O O O O O O O Hf O O O O Hf Hf O Hf Hf Hf O O Hf O Hf O O Hf Hf Hf O Hf O Hf Hf O Hf O O O O O O O O O O O O Hf O O Hf O O Hf Hf O O Al Ge Al O Ge O Al O Al O O O Ge O O O O O O Ge O O", "tags": "0011110101001001111010101000011110000011100111111000010001011110000010012121122121112112222211121212122112222122222112121111111221211112222112121111111111111111111111", "positions_angstrom": [[3.792, 8.636, 7.792], [7.759, 6.128, 6.06], [9.682, 1.225, 9.627], [6.132, 9.007, 12.405], [10.385, 8.824, 9.038], [1.51, 10.258, 10.951], [2.529, 9.743, 5.863], [4.422, 5.048, 9.988], [0.84, 8.974, 7.667], [9.666, 7.374, 9.082], [9.82, 1.981, 8.195], [0.315, 0.647, 6.175], [0.865, 8.906, 10.348], [5.934, 2.507, 5.769], [5.158, 8.145, 8.534], [6.784, 7.722, 15.059], [5.357, 1.166, 16.34], [3.148, 1.289, 9.221], [7.106, 1.051, 13.245], [5.305, 6.587, 8.151], [2.912, 0.687, 13.223], [7.894, 6.068, 7.67], [5.279, 4.89, 11.391], [7.062, 10.428, 5.723], [6.468, 3.074, 9.572], [6.581, 5.103, 5.611], [7.075, 1.338, 7.921], [5.059, 8.904, 5.486], [7.426, 7.683, 5.65], [5.366, 8.284, 10.109], [2.909, 5.759, 15.856], [6.217, 0.616, 10.472], [7.765, 3.618, 10.377], [0.003, 4.905, 6.198], [1.467, 10.311, 6.948], [2.9, 5.617, 5.992], [6.392, 8.9, 7.791], [5.436, 4.038, 6.077], [4.311, 3.829, 12.139], [5.334, 6.426, 11.927], [8.7, 2.241, 10.5], [0.161, 3.307, 6.045], [8.515, 2.015, 5.872], [6.853, 4.375, 11.529], [1.861, 10.145, 12.532], [0.505, 1.01, 10.577], [2.903, 2.635, 10.135], [7.931, 2.471, 17.908], [6.085, 1.573, 9.16], [7.073, 1.446, 6.303], [10.377, 5.223, 7.797], [4.625, 1.343, 8.501], [3.629, 8.592, 6.157], [8.702, 4.797, 9.766], [6.535, 8.962, 6.152], [9.963, 1.967, 6.575], [4.356, 5.309, 8.416], [1.728, 4.469, 11.829], [9.2, 5.596, 5.477], [2.808, 3.313, 11.668], [2.967, 0.058, 10.271], [6.173, 7.724, 11.421], [9.368, 10.133, 9.201], [1.372, 5.433, 5.524], [4.016, 4.548, 5.405], [2.956, 5.472, 7.618], [5.168, 4.098, 7.692], [2.117, 0.875, 8.022], [4.452, 0.522, 12.834], [3.246, 7.139, 5.585], [9.157, 5.873, 8.65], [5.683, 6.912, 15.854], [4.259, 7.468, 23.595], [6.24, 9.334, 15.059], [0.761, 10.282, 23.55], [5.854, 4.892, 19.462], [4.152, 9.365, 19.956], [0.761, 3.663, 22.06], [4.261, 8.914, 22.073], [0.608, 1.126, 19.303], [6.013, 5.078, 21.578], [0.607, 7.716, 18.384], [7.778, 4.358, 20.044], [4.296, 6.332, 19.486], [4.26, 3.662, 22.062], [0.777, 6.288, 19.802], [4.418, 4.656, 17.621], [6.013, 10.327, 21.588], [0.76, 5.028, 23.535], [7.758, 10.282, 23.549], [7.763, 5.029, 23.535], [2.511, 5.076, 21.579], [6.475, 3.218, 18.203], [7.9, 1.067, 18.844], [2.672, 0.424, 19.426], [7.758, 2.224, 23.591], [2.891, 10.497, 17.395], [7.758, 7.469, 23.593], [4.195, 3.816, 19.989], [6.01, 6.324, 23.165], [9.561, 10.434, 19.462], [4.258, 2.222, 23.593], [0.761, 8.916, 22.075], [4.363, 6.626, 17.323], [9.639, 4.927, 19.499], [2.511, 2.548, 21.778], [9.511, 7.801, 21.783], [7.76, 8.915, 22.074], [9.509, 10.328, 21.593], [4.515, 9.842, 16.181], [6.01, 7.801, 21.782], [2.51, 10.329, 21.59], [9.51, 6.323, 23.165], [9.509, 1.081, 23.174], [2.51, 6.324, 23.165], [0.844, 9.14, 19.837], [7.763, 7.9, 18.041], [0.76, 2.224, 23.589], [5.882, 10.192, 19.487], [6.01, 1.077, 23.172], [3.128, 2.838, 16.026], [7.391, 0.692, 15.158], [0.916, 4.37, 14.635], [0.602, 7.904, 16.075], [0.792, 3.755, 19.946], [6.5, 6.43, 18.312], [7.929, 2.172, 16.339], [9.509, 2.549, 21.779], [4.264, 10.28, 23.547], [7.257, 6.9, 13.786], [4.261, 5.028, 23.535], [2.631, 2.288, 18.566], [1.698, 6.857, 13.584], [4.712, 1.216, 19.173], [4.492, 2.619, 17.665], [9.511, 5.076, 21.577], [6.008, 2.549, 21.778], [7.759, 3.663, 22.06], [2.511, 7.802, 21.783], [2.447, 7.023, 18.057], [2.543, 5.258, 19.421], [2.51, 1.079, 23.172], [7.697, 9.053, 19.85], [0.76, 7.468, 23.594], [2.161, 1.267, 16.217], [6.023, 0.227, 12.162], [0.888, 5.321, 13.109], [9.735, 5.656, 12.607], [2.056, 7.226, 15.196], [9.28, 6.587, 18.348], [0.79, 2.701, 18.304], [7.764, 7.358, 11.245], [9.639, 8.659, 15.222], [3.403, 8.211, 15.799], [0.698, 1.967, 16.679], [2.439, 2.156, 12.776], [8.707, 7.019, 12.732], [5.785, 9.106, 17.732], [9.045, 10.279, 15.367], [8.149, 7.86, 16.022], [9.558, 8.3, 13.536], [9.347, 3.247, 18.29], [2.862, 0.375, 14.846], [1.946, 4.213, 15.979], [1.369, 4.432, 17.665], [9.541, 9.136, 17.969]]}, "structure_after_r2SCAN": {"cell_angstrom": [10.5, 10.5, 29.0], "elements": "O Si Si O Si Si O O O O O O O O Si Si O Si O O Si O Si O O O O O O O O O Si Si Si Si O Si O O O O O O O O O Si Si Si O O Si O Si Si Si O O Si O Si O O O O O O O O Si O O O O Hf O Hf Hf O O Hf O O Hf O O O O O O O O O Hf O O O O Hf Hf O Hf Hf Hf O O Hf O Hf O O Hf Hf Hf O Hf O Hf Hf O Hf O O O O O O O O O O O O Hf O O Hf O O Hf Hf O O Al Ge Al O Ge O Al O Al O O O Ge O O O O O O Ge O O", "tags": "0011110101001001111010101000011110000011100111111000010001011110000010012121122121112112222211121212122112222122222112121111111221211112222112121111111111111111111111", "positions_angstrom": [[3.792, 8.636, 7.792], [7.759, 6.128, 6.06], [9.675, 1.217, 9.617], [6.168, 8.967, 12.377], [10.377, 8.818, 9.022], [1.498, 10.24, 10.916], [2.529, 9.743, 5.863], [4.418, 5.028, 9.985], [0.84, 8.974, 7.667], [9.657, 7.373, 9.086], [9.82, 1.981, 8.195], [0.315, 0.647, 6.175], [0.862, 8.887, 10.324], [5.934, 2.507, 5.769], [5.158, 8.145, 8.534], [6.688, 7.668, 14.952], [5.264, 1.115, 16.26], [3.152, 1.273, 9.211], [7.052, 1.041, 13.161], [5.305, 6.587, 8.151], [2.876, 0.638, 13.173], [7.894, 6.068, 7.67], [5.267, 4.872, 11.386], [7.062, 10.428, 5.723], [6.453, 3.058, 9.594], [6.581, 5.103, 5.611], [7.075, 1.338, 7.921], [5.059, 8.904, 5.486], [7.426, 7.683, 5.65], [5.319, 8.285, 10.11], [2.792, 5.697, 15.763], [6.2, 0.577, 10.438], [7.76, 3.611, 10.379], [0.003, 4.905, 6.198], [1.467, 10.311, 6.948], [2.9, 5.617, 5.992], [6.392, 8.9, 7.791], [5.436, 4.038, 6.077], [4.302, 3.808, 12.137], [5.281, 6.412, 11.926], [8.695, 2.231, 10.499], [0.161, 3.307, 6.045], [8.515, 2.015, 5.872], [6.847, 4.375, 11.533], [1.809, 10.112, 12.504], [0.507, 1.001, 10.553], [2.912, 2.617, 10.12], [7.818, 2.416, 17.799], [6.081, 1.566, 9.149], [7.073, 1.446, 6.303], [10.377, 5.223, 7.797], [4.625, 1.343, 8.501], [3.629, 8.592, 6.157], [8.688, 4.784, 9.753], [6.535, 8.962, 6.152], [9.963, 1.967, 6.575], [4.356, 5.309, 8.416], [1.711, 4.422, 11.784], [9.2, 5.596, 5.477], [2.811, 3.286, 11.639], [2.971, 0.048, 10.273], [6.134, 7.688, 11.386], [9.361, 10.126, 9.195], [1.372, 5.433, 5.524], [4.016, 4.548, 5.405], [2.956, 5.472, 7.618], [5.168, 4.098, 7.692], [2.117, 0.875, 8.022], [4.425, 0.389, 12.859], [3.246, 7.139, 5.585], [9.157, 5.873, 8.65], [5.567, 6.876, 15.738], [4.129, 7.427, 23.479], [6.156, 9.289, 14.97], [0.631, 10.241, 23.434], [5.741, 4.844, 19.343], [4.028, 9.33, 19.846], [0.631, 3.621, 21.944], [4.131, 8.873, 21.957], [0.5, 1.063, 19.208], [5.883, 5.036, 21.463], [0.475, 7.641, 18.276], [7.655, 4.305, 19.936], [4.167, 6.282, 19.382], [4.13, 3.62, 21.946], [0.649, 6.218, 19.691], [4.32, 4.613, 17.515], [5.882, 10.286, 21.473], [0.63, 4.986, 23.419], [7.628, 10.24, 23.434], [7.633, 4.988, 23.419], [2.381, 5.035, 21.463], [6.368, 3.164, 18.097], [7.794, 1.008, 18.715], [2.577, 0.404, 19.322], [7.628, 2.183, 23.475], [2.799, 10.453, 17.314], [7.628, 7.427, 23.478], [4.079, 3.771, 19.873], [5.879, 6.283, 23.049], [9.452, 10.362, 19.343], [4.128, 2.181, 23.477], [0.631, 8.874, 21.96], [4.258, 6.59, 17.222], [9.512, 4.874, 19.382], [2.381, 2.506, 21.662], [9.381, 7.76, 21.668], [7.63, 8.874, 21.958], [9.379, 10.286, 21.478], [4.412, 9.806, 16.026], [5.879, 7.76, 21.666], [2.38, 10.287, 21.475], [9.38, 6.281, 23.049], [9.379, 1.039, 23.058], [2.38, 6.282, 23.049], [0.677, 9.057, 19.745], [7.63, 7.852, 17.929], [0.63, 2.183, 23.474], [5.756, 10.142, 19.363], [5.88, 1.035, 23.056], [3.006, 2.782, 15.94], [7.309, 0.663, 15.061], [0.787, 4.317, 14.55], [0.487, 7.835, 15.984], [0.663, 3.694, 19.839], [6.363, 6.386, 18.202], [7.833, 2.147, 16.23], [9.379, 2.508, 21.664], [4.134, 10.239, 23.431], [7.204, 6.81, 13.719], [4.131, 4.986, 23.42], [2.515, 2.258, 18.468], [1.604, 6.804, 13.493], [4.604, 1.185, 19.084], [4.385, 2.58, 17.558], [9.381, 5.035, 21.462], [5.878, 2.507, 21.663], [7.629, 3.622, 21.945], [2.381, 7.761, 21.667], [2.316, 6.949, 17.955], [2.425, 5.207, 19.304], [2.38, 1.037, 23.057], [7.576, 9.013, 19.739], [0.63, 7.427, 23.478], [2.043, 1.204, 16.146], [5.981, 0.171, 12.106], [0.812, 5.258, 13.018], [9.659, 5.568, 12.519], [1.948, 7.166, 15.107], [9.137, 6.532, 18.257], [0.669, 2.64, 18.212], [7.708, 7.288, 11.167], [9.529, 8.602, 15.13], [3.29, 8.159, 15.713], [0.576, 1.892, 16.598], [2.458, 2.12, 12.744], [8.642, 6.935, 12.646], [5.658, 9.05, 17.626], [8.942, 10.222, 15.264], [8.04, 7.81, 15.93], [9.478, 8.224, 13.45], [9.227, 3.19, 18.195], [2.789, 0.328, 14.794], [1.826, 4.156, 15.882], [1.235, 4.369, 17.56], [9.419, 9.07, 17.851]]}, "run_times": ["melt and quench of 2 cells with the learned potential PET-MAD, 64 runs (166 atoms): 2,075 to 5,449 s each on 4 vCPUs (AMD EPYC, Intel Xeon).", "r²SCAN relaxation, 128 runs (166 atoms): 101 to 726 s each on 16 vCPUs (AMD EPYC, Intel Xeon).", "HSE06 single point, 4 runs (166 atoms): 355 to 490 s each on 16 vCPUs (AMD EPYC)."]}